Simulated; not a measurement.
{"formula": "C26H22Cu3N8O10", "space_group": "P-1", "property": "effective masses", "method": {"name": "r²SCAN+rVV10 without spin–orbit coupling or phonons, as the bare bands' conductivity masses, averaged over each edge's carriers at 300 K", "program": "The DFT code and BoltzTraP2 26.3.1"}, "notes": ["A carrier's mass is the harmonic mean over directions.", "The distance to the next band is the least at one k-point, among the states within 0.1 eV of the edge.", "A density-of-states mass is that of one band with both spins which would hold as many carriers.", "The moments are held in their order, which a real crystal may have lost at 300 K. Another order, even of nearly the same energy, can halve or double a heavy mass.", "Values are capped at 50 mₑ. A heavier mass is only rough, and the interpolation's noise can make it far too light.", "Coordinates of k are in the reciprocal axes of the conventional cell.", "The remaining notes are on the crystal's structure and ground state.", "r²SCAN binds monovalent Cu in oxides too weakly against divalent Cu and the metal, by about 0.1 eV for each Cu atom in our test against measurement. So it makes Cu₂O unstable against CuO and Cu, though the real one is stable.", "Without a U, the gap in r²SCAN+rVV10 of a compound with moments on an open d shell can be several times too narrow.", "r²SCAN+rVV10 can choose the wrong magnetic order, or give one to a crystal that really has none."], "caution": "Some of these results are doubtful; see the notes after them.", "values": {"electron_mass_mₑ": "over 50", "electron_masses_by_direction_mₑ": {"at 4° from b": "over 50", "at 24° from [101]": "over 50", "at 10° from [10−1]": "over 50"}, "electron_density_of_states_mass_mₑ": 13, "effective_density_of_conduction_states_at_300_K_per_cm3": 1.2e+21, "conduction_bottom_at": "zone-boundary point k = (0, 0.5, 0)", "distance_to_the_next_conduction_band_of_its_spin_eV": 0.25, "distance_to_the_conduction_bottom_of_the_other_spin_eV": 0.26, "hole_mass_mₑ": 3.1, "hole_masses_by_direction_mₑ": {"at 22° from [111]": 1.3, "at 2° from c": 4.8, "at 13° from [1−10]": "over 50"}, "hole_density_of_states_mass_mₑ": 5.6, "effective_density_of_valence_states_at_300_K_per_cm3": 3.3e+20, "valence_top_at": "Γ", "distance_to_the_next_valence_band_of_its_spin_eV": 0.07, "distance_to_the_valence_top_of_the_other_spin_eV": 0.0}, "structure": {"cell": {"a": 7.758, "b": 9.611, "c": 10.198, "alpha": 107.8, "beta": 110.1, "gamma": 95.16}, "sites": [["Cu", "1a", 0, 0, 0], ["Cu", "2i", 0.1038, 0.7423, 0.3485], ["C", "2i", 0.0227, 0.3599, 0.4523], ["C", "2i", 0.0842, 0.4662, 0.4037], ["C", "2i", 0.1273, 0.4249, 0.9708], ["C", "2i", 0.168, 0.5301, 0.1103], ["C", "2i", 0.186, 0.0955, 0.7552], ["C", "2i", 0.2858, 0.8139, 0.0244], ["C", "2i", 0.3189, 0.2135, 0.1986], ["C", "2i", 0.3348, 0.0406, 0.4619], ["C", "2i", 0.3833, 0.0688, 0.1587], ["C", "2i", 0.3875, 0.0825, 0.82], ["C", "2i", 0.4309, 0.9415, 0.7854], ["C", "2i", 0.4672, 0.793, 0.0836], ["C", "2i", 0.502, 0.1451, 0.5278], ["O", "2i", 0.0656, 0.0106, 0.7665], ["O", "2i", 0.1421, 0.2026, 0.1322], ["O", "2i", 0.1565, 0.1928, 0.6936], ["O", "2i", 0.3751, 0.4906, 0.8073], ["O", "2i", 0.4332, 0.3302, 0.2908], ["N", "2i", 0.0411, 0.6062, 0.1409], ["N", "2i", 0.0612, 0.6075, 0.4499], ["N", "2i", 0.2449, 0.9484, 0.0642], ["N", "2i", 0.33, 0.8936, 0.4332], ["H", "2i", 0.0381, 0.2455, 0.4105], ["H", "2i", 0.1524, 0.4362, 0.3256], ["H", "2i", 0.1695, 0.7219, 0.9438], ["H", "2i", 0.2316, 0.3658, 0.948], ["H", "2i", 0.2002, 0.0713, 0.4283], ["H", "2i", 0.3056, 0.5533, 0.1984], ["H", "2i", 0.3089, 0.3883, 0.7436], ["H", "2i", 0.3235, 0.8408, 0.7128], ["H", "2i", 0.4163, 0.5381, 0.7485], ["H", "2i", 0.4914, 0.6805, 0.0519], ["H", "2i", 0.5024, 0.2625, 0.5467]], "relaxed_in": "r²SCAN+rVV10", "starting_structure": "a measured one from the Crystallography Open Database"}, "ground_state": {"method": "r²SCAN+rVV10", "program": "dft", "energy_above_hull_meV_per_atom": 229, "magnetic_order": "ferromagnetic", "kind_of_order_is_decided_in_this_method": false}, "notes_on_the_results": {"notes": ["The conduction band comes within 0.02 eV of its bottom at the zone-boundary point k = (0.5, −0.5, 0) too.", "Electrons, whose edge lies at the zone-boundary point k = (0, 0.5, 0): 170 mₑ at 4° from b, 860 at 24° from [101] and 4800 at 10° from [10−1], with a harmonic mean of 420. Their band comes within 0.02 eV of that edge at the zone-boundary point k = (0.5, −0.5, 0), where the gap counts as direct. Their density-of-states mass, that of one band with both spins which would hold as many carriers as all their valleys do, is 12.9 mₑ. At the edge's own wavevector, the next band of its spin lies 0.33 eV higher. Among the states within 0.1 eV of the edge, that vertical distance falls to about 0.25 eV. The other spin's edge lies about 0.26 eV higher.", "The valence band comes within 0.02 eV of its top at the zone-boundary point k = (0.5, −0.5, 0) too.", "Holes, whose edge lies at Γ: 1.32 mₑ at 22° from [111], 4.82 at 2° from c and 830 at 13° from [1−10], with a harmonic mean of 3.10. Their band comes within 0.02 eV of that edge at the zone-boundary point k = (0.5, −0.5, 0), where the gap counts as direct. Their density-of-states mass, that of one band with both spins which would hold as many carriers as all their valleys do, is 5.56 mₑ. At the edge's own wavevector, the next band of its spin lies 0.17 eV lower. Among the states within 0.1 eV of the edge, that vertical distance falls to about 0.07 eV. The other spin's edge lies at about the same level.", "HSE06 puts the conduction bottom at Γ, so the electrons' masses may differ from these.", "The gap of these bands, 1.27 eV, is well under HSE06's, 2.56, but HSE06 can overstate the gaps of such compounds, so either may be the nearer.", "The remaining notes are on the crystal's structure and ground state.", "Its volume ends 6% smaller than in the measured structure from which it began.", "The magnetic order is undecided, since the lowest states are too close to rank with confidence. The spins lie 7.8 Å or more apart and hardly couple, so they would be paramagnetic at all but the lowest temperatures."], "on_the_method": {"known_error": "We have no test on magnets or on bands as narrow as its electrons' and holes', whose masses depend strongly on the functional, and whose real carriers often hop as small polarons."}}, "run_times": {"this_property": ["r²SCAN+rVV10 single point with band energies, 5 runs (69 atoms, 96 k-points, spin-polarised): from 95 s (bands at 50 k-points) to 6.3 min (bands at 320 k-points) on 16 vCPUs (AMD EPYC), summing to 21 min.", "BoltzTraP2, band interpolation and Boltzmann transport (69 atoms, 19 bands, 574 irreducible k-points): 11 s on 4 vCPUs (AMD EPYC).", "Together these used 5.5 vCPU-hours."]}}